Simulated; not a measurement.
{"material": "monolayer antimonene on RuAl(110)", "family": "contacts to monolayer semiconductors", "design": {"channel": "antimonene", "contact": "RuAl", "face": null}, "system": "monolayer antimonene on RuAl(110)", "channel": "antimonene", "contact": "RuAl", "contact_structure": "B2", "contact_face": "(110)", "method": "One unstrained sheet on a slab of the contact, relaxed in r²SCAN+rVV10 by our DFT code, with 0.1 eV of Gaussian smearing, from a structure that the learned potential PET-MAD had chosen and relaxed. The free sheet's HSE06 band edges, with spin–orbit shifts from r²SCAN in VASP, are placed by the electrostatic potential at the sheet's innermost atoms. The values are the cells' weighted mean.", "check_against_measurements": {"summary": "Against published spectra of 18 monolayers on clean conductors (such as those of Bruix et al.), hole barriers were 0.20 eV off (root mean square, and 0.64 at worst), and the change from one channel to another 0.13 eV off, while three monolayer transistors' electron barriers (Xing et al. and Liu et al.) were 0.16 to 0.63 eV under the calculated ones. The change from one contact to another is much less sure: in those spectra it was 0.23 eV off, no better than predicting no change (0.20), and in devices, mostly of thicker flakes that were calculated as one sheet, it was 0.34 eV off against 0.42, a gain that rests on one laboratory's series, with only 5 of 14 large calculated changes measured at half their size or more. One more measured contact gave no result, as its relaxation didn't settle. A later comparison, with one spectrum each of MoSSe, WSSe, PtTe₂, phosphorene, arsenene and PbI₂ (such as that of Sakano et al.), was worse: their hole barriers were 0.38 eV off (0.73 for phosphorene), and a change of channel 0.41 eV, against 0.73 for predicting none. Beyond those, only the dichalcogenides of Mo and W, PtSe₂, InSe and GaSe were compared. The other properties, the metallic compounds and most of the other contacts weren't.", "properties": {"electron barrier": {"bar": "missed, with an error of 0.23 eV in a change of contact in spectra, against 0.20 for predicting no change, though it met the bar in devices and, over all the spectra, for a change of channel", "least_change_taken_as_resolved": "0.45 eV"}, "hole barrier": {"bar": "missed, with an error of 0.23 eV in a change of contact in spectra, against 0.20 for predicting no change, though it met the bar in devices and, over all the spectra, for a change of channel", "least_change_taken_as_resolved": "0.45 eV"}}, "failed": {"a barrier's change between two contacts, against spectra": "an error in a change of 0.23 eV, against a bar of 0.40 and 0.20 for predicting no change, though it beat that against devices"}}, "limits": "This is an ideal, clean and static contact to an undoped sheet, unlike a metal that is evaporated straight onto one. The free sheet's edges are moved rigidly, which leaves out the contact's screening of the gap and the mixing of their states. Barriers read from transistors can be far lower. Only pure Fe, Co and Ni have spin, and no charge density wave is looked for, though a contact's free top layer can relax into one. The sheet can shift one thin slab's work function by up to about 0.3 eV.", "caution": "Some of these results are doubtful; see the notes after them.", "definitions": "The electron barrier is the sheet's conduction edge less the Fermi level, and the hole barrier the Fermi level less its valence edge. The spacing is between the two facing planes of atoms. The work of separation parts the two without letting either relax.", "free_sheet": {"structure": "buckled honeycomb", "lattice_A": [4.071, 4.071], "ionisation_energy_eV": 4.9, "electron_affinity_eV": 3.431}, "values": {"electron_barrier_eV": 0.87, "hole_barrier_eV": 0.599, "work_function_of_slab_underside_eV": 4.884, "vacuum_level_change_on_adding_sheet_eV": -0.549, "rigid_work_of_separation_J_per_m2": 2.487, "spacing_between_outer_planes_A": 2.366}, "cells": [{"contact_thickness": "5 planes", "contact_strains": [0.0153, -0.0329], "area_A2": 86.1, "weight": 0.5, "values": {"electron_barrier_eV": 0.877, "hole_barrier_eV": 0.592, "work_function_of_slab_underside_eV": 4.894, "vacuum_level_change_on_adding_sheet_eV": -0.552, "rigid_work_of_separation_J_per_m2": 2.491, "spacing_between_outer_planes_A": 2.364}, "largest_force_eV_per_A": 0.037, "structure_from_learned_potential": {"cell_A": [[4.071, 0.0, 0.0], [0.0, 21.152, 0.0], [0.0, 0.0, 26.95]], "symbols": ["Sb", "Sb", "Sb", "Sb", "Sb", "Sb", "Sb", "Sb", "Sb", "Sb", "Sb", "Sb", "Ru", "Ru", "Ru", "Ru", "Ru", "Ru", "Ru", "Al", "Al", "Al", "Al", "Al", "Al", "Al", "Ru", "Ru", "Ru", "Ru", "Ru", "Ru", "Ru", "Al", "Al", "Al", "Al", "Al", "Al", "Al", "Ru", "Ru", "Ru", "Ru", "Ru", "Ru", "Ru", "Al", "Al", "Al", "Al", "Al", "Al", "Al", "Ru", "Ru", "Ru", "Ru", "Ru", "Ru", "Ru", "Al", "Al", "Al", "Al", "Al", "Al", "Al", "Ru", "Ru", "Ru", "Ru", "Ru", "Ru", "Ru", "Al", "Al", "Al", "Al", "Al", "Al", "Al"], "positions_A": [[3.988, 19.728, 17.822], [6.025, 19.578, 19.85], [4.45, 23.094, 17.723], [6.543, 24.284, 19.365], [3.094, 26.808, 17.992], [5.102, 28.016, 19.634], [4.36, 30.419, 18.116], [6.358, 31.383, 19.95], [4.137, 34.379, 17.704], [6.194, 34.232, 19.732], [4.061, 37.713, 17.818], [6.094, 37.875, 19.874], [0.024, 0.065, 15.749], [0.005, 3.019, 15.442], [-0.058, 6.007, 15.563], [0.018, 9.072, 15.575], [0.01, 12.073, 15.476], [0.009, 15.069, 15.737], [-0.008, 18.144, 15.742], [2.036, 19.656, 15.374], [2.068, 1.506, 15.347], [2.002, 4.522, 15.39], [2.022, 7.571, 15.425], [2.046, 10.567, 15.435], [2.045, 13.594, 15.355], [2.035, 16.618, 15.369], [2.035, 0.0, 13.359], [2.035, 3.022, 13.359], [2.035, 6.043, 13.359], [2.035, 9.065, 13.359], [2.035, 12.087, 13.359], [2.035, 15.108, 13.359], [2.035, 18.13, 13.359], [0.0, 19.641, 13.349], [0.0, 1.511, 13.349], [0.0, 4.532, 13.349], [0.0, 7.554, 13.349], [0.0, 10.576, 13.349], [0.0, 13.598, 13.349], [0.0, 16.619, 13.349], [0.0, 0.0, 11.23], [0.0, 3.022, 11.23], [0.0, 6.043, 11.23], [0.0, 9.065, 11.23], [0.0, 12.087, 11.23], [0.0, 15.108, 11.23], [0.0, 18.13, 11.23], [2.035, 19.641, 11.239], [2.035, 1.511, 11.239], [2.035, 4.532, 11.239], [2.035, 7.554, 11.239], [2.035, 10.576, 11.239], [2.035, 13.598, 11.239], [2.035, 16.619, 11.239], [2.035, 0.0, 9.133], [2.035, 3.022, 9.133], [2.035, 6.043, 9.133], [2.035, 9.065, 9.133], [2.035, 12.087, 9.133], [2.035, 15.108, 9.133], [2.035, 18.13, 9.133], [0.0, 19.641, 9.1], [0.0, 1.511, 9.1], [0.0, 4.532, 9.1], [0.0, 7.554, 9.1], [0.0, 10.576, 9.1], [0.0, 13.598, 9.1], [0.0, 16.619, 9.1], [0.0, 0.0, 7.0], [0.0, 3.022, 7.0], [0.0, 6.043, 7.0], [0.0, 9.065, 7.0], [0.0, 12.087, 7.0], [0.0, 15.108, 7.0], [0.0, 18.13, 7.0], [2.035, 19.641, 7.052], [2.035, 1.511, 7.052], [2.035, 4.532, 7.052], [2.035, 7.554, 7.052], [2.035, 10.576, 7.052], [2.035, 13.598, 7.052], [2.035, 16.619, 7.052]]}, "structure_after_dft": {"cell_A": [[4.071, 0.0, 0.0], [0.0, 21.152, 0.0], [0.0, 0.0, 26.95]], "symbols": ["Sb", "Sb", "Sb", "Sb", "Sb", "Sb", "Sb", "Sb", "Sb", "Sb", "Sb", "Sb", "Ru", "Ru", "Ru", "Ru", "Ru", "Ru", "Ru", "Al", "Al", "Al", "Al", "Al", "Al", "Al", "Ru", "Ru", "Ru", "Ru", "Ru", "Ru", "Ru", "Al", "Al", "Al", "Al", "Al", "Al", "Al", "Ru", "Ru", "Ru", "Ru", "Ru", "Ru", "Ru", "Al", "Al", "Al", "Al", "Al", "Al", "Al", "Ru", "Ru", "Ru", "Ru", "Ru", "Ru", "Ru", "Al", "Al", "Al", "Al", "Al", "Al", "Al", "Ru", "Ru", "Ru", "Ru", "Ru", "Ru", "Ru", "Al", "Al", "Al", "Al", "Al", "Al", "Al"], "positions_A": [[4.01, 19.744, 17.787], [6.044, 19.64, 19.784], [4.383, 23.137, 17.722], [6.468, 24.276, 19.422], [3.091, 26.802, 18.036], [5.099, 28.067, 19.661], [4.408, 30.43, 18.053], [6.405, 31.402, 19.856], [4.164, 34.388, 17.698], [6.218, 34.32, 19.706], [4.067, 37.716, 17.799], [6.095, 37.905, 19.819], [0.026, 0.069, 15.736], [0.006, 3.003, 15.417], [-0.067, 5.985, 15.587], [0.0, 9.063, 15.526], [0.003, 12.082, 15.462], [0.014, 15.079, 15.736], [0.006, 18.145, 15.73], [2.042, 19.658, 15.348], [2.066, 1.511, 15.336], [1.996, 4.511, 15.382], [2.014, 7.554, 15.417], [2.038, 10.567, 15.422], [2.05, 13.598, 15.342], [2.043, 16.616, 15.352], [2.035, 0.0, 13.343], [2.035, 3.022, 13.343], [2.035, 6.043, 13.343], [2.035, 9.065, 13.343], [2.035, 12.087, 13.343], [2.035, 15.108, 13.343], [2.035, 18.13, 13.343], [0.0, 19.641, 13.368], [0.0, 1.511, 13.368], [0.0, 4.532, 13.368], [0.0, 7.554, 13.368], [0.0, 10.576, 13.368], [0.0, 13.598, 13.368], [0.0, 16.619, 13.368], [0.0, 0.0, 11.242], [0.0, 3.022, 11.242], [0.0, 6.043, 11.242], [0.0, 9.065, 11.242], [0.0, 12.087, 11.242], [0.0, 15.108, 11.242], [0.0, 18.13, 11.242], [2.035, 19.641, 11.236], [2.035, 1.511, 11.236], [2.035, 4.532, 11.236], [2.035, 7.554, 11.236], [2.035, 10.576, 11.236], [2.035, 13.598, 11.236], [2.035, 16.619, 11.236], [2.035, 0.0, 9.14], [2.035, 3.022, 9.14], [2.035, 6.043, 9.14], [2.035, 9.065, 9.14], [2.035, 12.087, 9.14], [2.035, 15.108, 9.14], [2.035, 18.13, 9.14], [0.0, 19.641, 9.134], [0.0, 1.511, 9.134], [0.0, 4.532, 9.134], [0.0, 7.554, 9.134], [0.0, 10.576, 9.134], [0.0, 13.598, 9.134], [0.0, 16.619, 9.134], [0.0, 0.0, 7.018], [0.0, 3.022, 7.018], [0.0, 6.043, 7.018], [0.0, 9.065, 7.018], [0.0, 12.087, 7.018], [0.0, 15.108, 7.018], [0.0, 18.13, 7.018], [2.035, 19.641, 7.049], [2.035, 1.511, 7.049], [2.035, 4.532, 7.049], [2.035, 7.554, 7.049], [2.035, 10.576, 7.049], [2.035, 13.598, 7.049], [2.035, 16.619, 7.049]]}}, {"contact_thickness": "6 planes", "contact_strains": [0.0153, -0.0329], "area_A2": 86.1, "weight": 0.5, "values": {"electron_barrier_eV": 0.863, "hole_barrier_eV": 0.606, "work_function_of_slab_underside_eV": 4.874, "vacuum_level_change_on_adding_sheet_eV": -0.546, "rigid_work_of_separation_J_per_m2": 2.483, "spacing_between_outer_planes_A": 2.369}, "largest_force_eV_per_A": 0.019, "structure_from_learned_potential": {"cell_A": [[4.071, 0.0, 0.0], [0.0, 21.152, 0.0], [0.0, 0.0, 29.059]], "symbols": ["Sb", "Sb", "Sb", "Sb", "Sb", "Sb", "Sb", "Sb", "Sb", "Sb", "Sb", "Sb", "Ru", "Ru", "Ru", "Ru", "Ru", "Ru", "Ru", "Al", "Al", "Al", "Al", "Al", "Al", "Al", "Ru", "Ru", "Ru", "Ru", "Ru", "Ru", "Ru", "Al", "Al", "Al", "Al", "Al", "Al", "Al", "Ru", "Ru", "Ru", "Ru", "Ru", "Ru", "Ru", "Al", "Al", "Al", "Al", "Al", "Al", "Al", "Ru", "Ru", "Ru", "Ru", "Ru", "Ru", "Ru", "Al", "Al", "Al", "Al", "Al", "Al", "Al", "Ru", "Ru", "Ru", "Ru", "Ru", "Ru", "Ru", "Al", "Al", "Al", "Al", "Al", "Al", "Al", "Ru", "Ru", "Ru", "Ru", "Ru", "Ru", "Ru", "Al", "Al", "Al", "Al", "Al", "Al", "Al"], "positions_A": [[3.675, 14.02, 19.861], [5.65, 15.235, 21.491], [5.008, 17.762, 20.132], [7.066, 18.979, 21.78], [3.752, 21.363, 20.231], [5.834, 22.343, 22.059], [4.008, 25.325, 19.823], [6.029, 25.202, 21.86], [4.106, 28.644, 19.937], [6.147, 28.816, 21.995], [4.144, 31.805, 19.937], [6.18, 31.679, 21.962], [-0.018, 0.0, 17.697], [-0.008, 3.003, 17.601], [-0.008, 6.003, 17.856], [0.003, 9.072, 17.855], [-0.028, 12.148, 17.868], [-0.008, 15.104, 17.579], [0.055, 18.089, 17.69], [2.046, 19.648, 17.549], [2.023, 1.498, 17.557], [2.025, 4.526, 17.476], [2.034, 7.548, 17.491], [2.03, 10.593, 17.499], [2.001, 13.592, 17.473], [2.064, 16.604, 17.52], [2.035, 0.0, 15.481], [2.035, 3.022, 15.481], [2.035, 6.043, 15.481], [2.035, 9.065, 15.481], [2.035, 12.087, 15.481], [2.035, 15.108, 15.481], [2.035, 18.13, 15.481], [0.0, 19.641, 15.48], [0.0, 1.511, 15.48], [0.0, 4.532, 15.48], [0.0, 7.554, 15.48], [0.0, 10.576, 15.48], [0.0, 13.598, 15.48], [0.0, 16.619, 15.48], [0.0, 0.0, 13.364], [0.0, 3.022, 13.364], [0.0, 6.043, 13.364], [0.0, 9.065, 13.364], [0.0, 12.087, 13.364], [0.0, 15.108, 13.364], [0.0, 18.13, 13.364], [2.035, 19.641, 13.351], [2.035, 1.511, 13.351], [2.035, 4.532, 13.351], [2.035, 7.554, 13.351], [2.035, 10.576, 13.351], [2.035, 13.598, 13.351], [2.035, 16.619, 13.351], [2.035, 0.0, 11.23], [2.035, 3.022, 11.23], [2.035, 6.043, 11.23], [2.035, 9.065, 11.23], [2.035, 12.087, 11.23], [2.035, 15.108, 11.23], [2.035, 18.13, 11.23], [0.0, 19.641, 11.252], [0.0, 1.511, 11.252], [0.0, 4.532, 11.252], [0.0, 7.554, 11.252], [0.0, 10.576, 11.252], [0.0, 13.598, 11.252], [0.0, 16.619, 11.252], [0.0, 0.0, 9.139], [0.0, 3.022, 9.139], [0.0, 6.043, 9.139], [0.0, 9.065, 9.139], [0.0, 12.087, 9.139], [0.0, 15.108, 9.139], [0.0, 18.13, 9.139], [2.035, 19.641, 9.096], [2.035, 1.511, 9.096], [2.035, 4.532, 9.096], [2.035, 7.554, 9.096], [2.035, 10.576, 9.096], [2.035, 13.598, 9.096], [2.035, 16.619, 9.096], [2.035, 0.0, 7.0], [2.035, 3.022, 7.0], [2.035, 6.043, 7.0], [2.035, 9.065, 7.0], [2.035, 12.087, 7.0], [2.035, 15.108, 7.0], [2.035, 18.13, 7.0], [0.0, 19.641, 7.053], [0.0, 1.511, 7.053], [0.0, 4.532, 7.053], [0.0, 7.554, 7.053], [0.0, 10.576, 7.053], [0.0, 13.598, 7.053], [0.0, 16.619, 7.053]]}, "structure_after_dft": {"cell_A": [[4.071, 0.0, 0.0], [0.0, 21.152, 0.0], [0.0, 0.0, 29.059]], "symbols": ["Sb", "Sb", "Sb", "Sb", "Sb", "Sb", "Sb", "Sb", "Sb", "Sb", "Sb", "Sb", "Ru", "Ru", "Ru", "Ru", "Ru", "Ru", "Ru", "Al", "Al", "Al", "Al", "Al", "Al", "Al", "Ru", "Ru", "Ru", "Ru", "Ru", "Ru", "Ru", "Al", "Al", "Al", "Al", "Al", "Al", "Al", "Ru", "Ru", "Ru", "Ru", "Ru", "Ru", "Ru", "Al", "Al", "Al", "Al", "Al", "Al", "Al", "Ru", "Ru", "Ru", "Ru", "Ru", "Ru", "Ru", "Al", "Al", "Al", "Al", "Al", "Al", "Al", "Ru", "Ru", "Ru", "Ru", "Ru", "Ru", "Ru", "Al", "Al", "Al", "Al", "Al", "Al", "Al", "Ru", "Ru", "Ru", "Ru", "Ru", "Ru", "Ru", "Al", "Al", "Al", "Al", "Al", "Al", "Al"], "positions_A": [[3.753, 14.074, 19.848], [5.741, 15.225, 21.546], [5.057, 17.742, 20.146], [7.116, 19.012, 21.77], [3.735, 21.375, 20.173], [5.816, 22.346, 21.981], [3.994, 25.326, 19.819], [6.008, 25.259, 21.833], [4.073, 28.654, 19.909], [6.116, 28.843, 21.937], [4.137, 31.837, 19.902], [6.175, 31.721, 21.905], [-0.005, -0.001, 17.644], [-0.006, 3.02, 17.583], [-0.01, 6.015, 17.841], [-0.003, 9.078, 17.839], [-0.023, 12.152, 17.836], [-0.009, 15.085, 17.536], [0.064, 18.073, 17.693], [2.055, 19.64, 17.527], [2.028, 1.503, 17.531], [2.022, 4.528, 17.455], [2.03, 7.551, 17.465], [2.031, 10.593, 17.463], [2.005, 13.601, 17.452], [2.072, 16.595, 17.496], [2.035, 0.0, 15.457], [2.035, 3.022, 15.457], [2.035, 6.043, 15.457], [2.035, 9.065, 15.457], [2.035, 12.087, 15.457], [2.035, 15.108, 15.457], [2.035, 18.13, 15.457], [0.0, 19.641, 15.484], [0.0, 1.511, 15.484], [0.0, 4.532, 15.484], [0.0, 7.554, 15.484], [0.0, 10.576, 15.484], [0.0, 13.598, 15.484], [0.0, 16.619, 15.484], [0.0, 0.0, 13.361], [0.0, 3.022, 13.361], [0.0, 6.043, 13.361], [0.0, 9.065, 13.361], [0.0, 12.087, 13.361], [0.0, 15.108, 13.361], [0.0, 18.13, 13.361], [2.035, 19.641, 13.344], [2.035, 1.511, 13.344], [2.035, 4.532, 13.344], [2.035, 7.554, 13.344], [2.035, 10.576, 13.344], [2.035, 13.598, 13.344], [2.035, 16.619, 13.344], [2.035, 0.0, 11.221], [2.035, 3.022, 11.221], [2.035, 6.043, 11.221], [2.035, 9.065, 11.221], [2.035, 12.087, 11.221], [2.035, 15.108, 11.221], [2.035, 18.13, 11.221], [0.0, 19.641, 11.254], [0.0, 1.511, 11.254], [0.0, 4.532, 11.254], [0.0, 7.554, 11.254], [0.0, 10.576, 11.254], [0.0, 13.598, 11.254], [0.0, 16.619, 11.254], [0.0, 0.0, 9.15], [0.0, 3.022, 9.15], [0.0, 6.043, 9.15], [0.0, 9.065, 9.15], [0.0, 12.087, 9.15], [0.0, 15.108, 9.15], [0.0, 18.13, 9.15], [2.035, 19.641, 9.11], [2.035, 1.511, 9.11], [2.035, 4.532, 9.11], [2.035, 7.554, 9.11], [2.035, 10.576, 9.11], [2.035, 13.598, 9.11], [2.035, 16.619, 9.11], [2.035, 0.0, 7.016], [2.035, 3.022, 7.016], [2.035, 6.043, 7.016], [2.035, 9.065, 7.016], [2.035, 12.087, 7.016], [2.035, 15.108, 7.016], [2.035, 18.13, 7.016], [0.0, 19.641, 7.054], [0.0, 1.511, 7.054], [0.0, 4.532, 7.054], [0.0, 7.554, 7.054], [0.0, 10.576, 7.054], [0.0, 13.598, 7.054], [0.0, 16.619, 7.054]]}}], "notes_on_the_results": {"notes": ["a bond in the sheet has changed by over 10%, so the barriers only say where the free sheet's edges would lie"]}, "run_times": ["starting structure from the learned potential PET-MAD, 2 runs (82 to 96 atoms): 70 to 86 s each on 16 vCPUs (AMD EPYC, Intel Xeon).", "r²SCAN+rVV10 relaxation in our DFT code (82 atoms): 832 s on 16 vCPUs (Intel Xeon).", "r²SCAN+rVV10 single point in our DFT code, 2 runs (82 to 96 atoms): 138 to 140 s each on 60 vCPUs (AMD EPYC).", "r²SCAN+rVV10 single points on the whole and its two parts in our DFT code (82 atoms): 585 s on 16 vCPUs (Intel Xeon).", "r²SCAN+rVV10 relaxation in our DFT code (96 atoms): 256 s on 60 vCPUs (AMD EPYC).", "r²SCAN+rVV10 single points on the whole and its two parts in our DFT code (96 atoms): 104 s on 60 vCPUs (AMD EPYC)."]}